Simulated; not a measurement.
{"formula": "VO2", "space_group": "P2_1/c", "property": "a calculation that gave no result", "of": {"calculation": "magnetocrystalline anisotropy", "settings": {"functional": "r2SCAN", "self-consistent": false}}, "method": {"name": "magnetocrystalline anisotropy, for the crystal as relaxed in r²SCAN+U (U = 1 eV on V)", "program": "dft"}, "notes": ["The remaining notes are on the crystal's structure and ground state.", "r²SCAN+U can choose the wrong magnetic order, or give one to a crystal that really has none.", "A U can give moments to a compound with one d electron that really has none, as it does the metal SrVO₃, and VO₂, whose ions really pair."], "caution": "The crystal's structure or ground state is in some doubt; see the notes after the results.", "structure": {"cell": {"a": 5.362, "b": 4.458, "c": 5.351, "beta": 111.95}, "sites": [["V", "4e", 0.2482, 0.01, 0.2363], ["O", "4e", 0.1021, 0.7019, 0.4053], ["O", "4e", 0.4018, 0.2006, 0.6085]], "relaxed_in": "r²SCAN+U (U = 1 eV on V)", "starting_structure": "a measured one from the Crystallography Open Database"}, "ground_state": {"method": "r²SCAN+U", "program": "dft", "energy_above_hull_meV_per_atom": 0, "magnetic_order": "ferromagnetic", "kind_of_order_is_decided_in_this_method": false}, "notes_on_the_results": {"notes": ["The anisotropy is not settled, since r²SCAN loses the gap that the crystal has in its ground state. The finest k-mesh has 350 points, with a smearing of 0.1 eV.", "The remaining notes are on the crystal's structure and ground state.", "The magnetic order is undecided, since the lowest states are too close to rank with confidence.", "The gap depends on the order: in r²SCAN+U and on the same k-points, another state, with opposed spins and no net moment, has a gap that is 0.41 eV wider."]}, "run_times": {"this_calculation": ["r²SCAN single point with force-theorem magnetic anisotropy, stopped by an error (12 atoms, 126 k-points, spin-polarised): 23 s on 16 vCPUs (Intel Xeon).", "r²SCAN single point (12 atoms, 126 k-points, spin-polarised): 55 s on 4 vCPUs (Intel Xeon).", "r²SCAN single point (12 atoms, 350 k-points, spin-polarised): 28 s on 16 vCPUs (AMD EPYC).", "pymatgen, Ewald sums of magnetic dipoles: 2 s on 4 vCPUs (AMD EPYC).", "Together these used 17 vCPU-minutes."]}}